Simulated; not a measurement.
{"formula": "CuSnVS4", "space_group": "Imma", "property": "magnetic ground state among collinear orders", "method": {"name": "r²SCAN", "program": "dft", "known_error": "On metals of V to Ni other than oxides and halides in our tests, it told rightly whether a magnet has a net moment or is an antiferromagnet in 82 of 96, made strong magnets' net moments 14% too large on average, and gave moments to 13 of 22 that have no magnetic order. Its competing phases and elements may have used one too. Put on one zero, their energies agreed within 0.13 meV per atom in nine of ten, but about one magnetic run in fifty ended in another state."}, "notes": ["The moments are spins alone, and a site's is that within a sphere whose radius is about 0.4 of its atom's shortest bond.", "A label such as S1 counts that element's sites, in the structure's order.", "The values with spin–orbit coupling rest on a further run, with no atom moved and the spins started along c. All the others leave it out.", "Plain r²SCAN's moments in the antiferromagnetic metals that we tested were about right where the measured ones are large, but 1 to 2 μB too high where those are about 2 μB or less. Plain r²SCAN also gives moments, small or large, to many metals that have no magnetic order."], "caution": "Some of these results are doubtful; see the notes after them.", "structure": {"cell": {"a": 7.023, "b": 7.316, "c": 10.385}, "sites": [["Cu", "4e", 0, 0.25, 0.6328], ["Sn", "4a", 0, 0, 0], ["V", "4c", 0.25, 0.25, 0.25], ["S", "8h", 0, 0.0153, 0.2469], ["S", "8i", 0.2461, 0.25, 0.4874]], "relaxed_in": "r²SCAN", "starting_structure": "a calculated one from the Materials Project"}, "values": {"magnetic_order": "antiferromagnetic", "kind_of_order_is_decided_in_this_method": true, "net_moment_μB_per_formula_unit": 0.0, "site_moments_μB": {"V": [1.72, -1.72], "S1": [0.06, -0.06]}, "with_spin_orbit": {"sizes_of_spin_moments_μB": {"V": 1.73}}, "without_it_on_the_same_k_points": {"sizes_of_spin_moments_μB": {"V": 1.73}}, "list_of_orders": [{"order": "the ground state's order (spins opposed in none of the V–V pairs at 3.51 Å and all at 6.36 Å)", "energy_meV_per_magnetic_atom": -34}, {"order": "spins opposed in all of the V–V pairs at 3.51 Å and all at 6.36 Å", "energy_meV_per_magnetic_atom": -19.2}, {"order": "spins opposed in none of the V–V pairs at 3.51 Å and half at 6.36 Å", "energy_meV_per_magnetic_atom": -16.1}, {"order": "spins opposed in all of the V–V pairs at 3.51 Å and half at 6.36 Å", "energy_meV_per_magnetic_atom": -15.9}, {"order": "parallel spins", "energy_meV_per_magnetic_atom": 0}]}, "ground_state": {"method": "r²SCAN", "program": "dft", "energy_above_hull_meV_per_atom": 0}, "notes_on_the_results": {"notes": ["By their coarse meshes of k-points, the list's energies can be several meV off.", "Spins are parallel out to 3.51 Å, and opposed in all of the V–V pairs at 6.35 Å and in none at 7.02 Å. The spins form alternating (001) layers, 5.2 Å apart.", "This is the lowest state found from nine collinear starts. The list's distances and energies, per V, are from rougher runs with fewer k-points, on the structure relaxed from parallel spins. With the two compared states relaxed and with the full k-points, this state lies 37 meV per V below parallel spins. The list leaves out further states, from −13.4 up.", "The ground state's bands, in r²SCAN, touch or overlap only slightly, and that functional can close a real gap."]}}